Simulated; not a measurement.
{"material": "amorphous Si₇₄Ge₁₀Al₈Zn₈ oxide", "family": "silicate glasses and oxynitrides", "design": {"base": "Si", "second": "Ge", "second_percent": 10, "third": "Zn", "third_percent": 8, "fourth": "Al", "fourth_percent": 8, "nitrogen": 0}, "nominal_atomic_percent": {"Al": 2.78, "Ge": 3.47, "O": 65.28, "Si": 25.69, "Zn": 2.78}, "method": "One cell of this glass, which learned potentials quenched from the melt and DFT then relaxed. One cell's values scatter about the glass's. Springs kept the hot anions from pairing. So fast a quench leaves more disorder than a real glass has, and the composition may really crystallise or unmix. VASP then calculated the cells in r²SCAN+rVV10 at one k-point, without spin. A cell counts as relaxed if no force is over 0.15 eV/Å. A learned potential proposes how the ions follow a strain or a field, and directions in which it slides are pinned. That can leave one cell's modulus a fifth too high. The moduli are Voigt's averages, an upper bound. Neighbours are counted within 1.32 times the cation's usual distance to its three nearest anions, and their means are over the cations. The mean bond length averages each kind of bond's median. The formation energy is from the elements' crystals and molecules, whose runs had their own cutoff and k-meshes, with no correction. The electrons' responses are plain r²SCAN's. The spectrum is of independent electrons on a finer mesh, with the empty bands raised by HSE06's shift. Tauc's line is fitted where α is 30,000 to 200,000 per cm, and no gap is given where it ends well below the cells' lowest transitions. The index is at 633 nm, from ε∞ in a finite field, with that spectrum's dispersion.", "check_against_measurements": {"summary": "Against measurements on dense films and bulk glasses of oxides and oxynitrides, this method's mean error, and its root-mean-square error in a change, were: density 1% low and 5% (45 cases); Young's modulus 18% low and 21% (29 cases); index 1% high and 3% (34 cases); dielectric constant κ 3% low and 37% (76 cases); Tauc gap 13% low and 23% (31 cases, and 1 with no value). Over amorphous materials of all sorts, they were 1% high and 2% for 50 bond lengths, and 1% high and 13% for 53 coordination numbers. No formation energy or thermal conductivity was compared.", "properties": {"density": {"bar": "met", "least_change_taken_as_resolved": "12%"}, "Young's modulus": {"bar": "missed, with an error in a change of 21% (23% among films), against a bar of 11% and 64% for predicting no change", "least_change_taken_as_resolved": "26%"}, "refractive index": {"bar": "missed, with an error in a change of 4.1% among films, against a bar of 3.5% and 19% for predicting no change", "least_change_taken_as_resolved": "7%"}, "dielectric constant κ": {"bar": "missed, with an error in a change of 37% (45% among films), against a bar of 15% and 90% for predicting no change", "least_change_taken_as_resolved": "57%"}, "Tauc gap": {"bar": "missed, with an error in a change of 23%, against a bar of 9% and 39% for predicting no change", "least_change_taken_as_resolved": "26%"}, "mean bond length": {"bar": "missed, with an error in a change of 2.7% among films, against a bar of 2% and 22% for predicting no change", "least_change_taken_as_resolved": "4%"}, "mean coordination number": {"bar": "missed, with an error in a change of 13% (15% among films), against a bar of 10% and 69% for predicting no change", "least_change_taken_as_resolved": "17%"}}}, "atoms_in_the_cell": {"Al": 4, "Ge": 3, "O": 66, "Si": 26, "Zn": 2}, "density_g_per_cm3": 2.335, "youngs_modulus_gpa": 64.392, "mean_coordination": 4.029, "mean_bond_length_angstrom": 1.674, "formation_energy_ev_per_atom": -2.82, "static_dielectric_constant": 4.139, "refractive_index": 1.468, "tauc_gap_ev": 5.827, "bulk_modulus_gpa": 39.235, "shear_modulus_gpa": 26.251, "electronic_dielectric_constant": 2.131, "hse06_gap_between_levels_at_gamma_ev": 5.803, "failures": [], "structure_from_the_learned_potential": {"cubic_cell_side_angstrom": 11.728, "positions_angstrom": {"Al": [[0.344, 6.641, 3.073], [11.712, 9.856, 9.695], [7.916, 1.521, 7.694], [2.708, 11.174, 6.433]], "Ge": [[3.129, 6.786, 7.22], [2.661, 8.693, 10.874], [2.531, 2.48, 3.065]], "O": [[5.037, 0.938, 1.704], [10.111, 2.904, 3.74], [0.831, 2.349, 2.924], [5.784, 9.679, 8.807], [3.297, 0.933, 9.759], [3.297, 7.772, 0.412], [5.115, 2.125, 8.439], [4.873, 2.43, 11.177], [3.478, 0.96, 6.681], [9.282, 1.294, 10.723], [10.525, 5.371, 8.437], [10.934, 10.0, 8.049], [9.035, 7.192, 2.692], [3.59, 8.154, 9.516], [6.686, 6.732, 3.168], [10.208, 3.561, 10.173], [11.304, 7.986, 2.083], [4.436, 7.993, 7.221], [5.189, 5.204, 4.468], [8.889, 11.467, 0.884], [11.1, 6.715, 6.311], [0.953, 4.725, 7.119], [3.218, 0.954, 3.606], [10.105, 11.052, 5.751], [3.19, 2.815, 1.477], [1.539, 6.499, 1.759], [8.674, 5.191, 4.342], [4.785, 8.017, 4.371], [3.197, 5.749, 5.85], [10.219, 10.327, 10.503], [3.216, 9.985, 5.283], [9.223, 8.95, 0.799], [10.943, 5.98, 11.019], [1.088, 11.174, 9.538], [7.81, 2.736, 8.976], [1.692, 7.768, 7.06], [3.16, 10.365, 10.91], [2.679, 3.06, 8.139], [7.696, 11.534, 8.374], [10.51, 1.806, 1.355], [9.674, 9.738, 3.364], [1.195, 7.16, 4.461], [0.936, 4.401, 9.708], [10.887, 0.372, 3.492], [7.5, 1.671, 6.064], [5.732, 3.478, 1.681], [7.662, 10.119, 10.624], [4.473, 3.395, 6.235], [5.813, 0.222, 10.153], [2.799, 8.671, 2.851], [11.697, 9.109, 5.628], [7.975, 4.753, 1.949], [9.744, 1.484, 8.223], [8.306, 0.187, 4.027], [2.968, 5.67, 8.559], [3.298, 10.409, 8.2], [7.379, 2.659, 3.575], [7.942, 2.257, 1.034], [2.89, 3.789, 4.148], [0.893, 8.594, 10.654], [4.12, 6.403, 2.438], [10.432, 4.225, 5.942], [4.635, 10.45, 3.142], [0.996, 11.321, 6.572], [11.143, 5.264, 3.466], [5.763, 0.773, 4.288]], "Si": [[9.289, 2.422, 9.54], [3.931, 4.481, 5.177], [9.169, 1.318, 0.609], [0.6, 7.656, 5.84], [4.828, 1.476, 9.895], [3.905, 2.348, 7.333], [5.177, 6.606, 3.652], [6.736, 10.816, 9.488], [11.415, 10.417, 6.502], [4.346, 9.073, 8.419], [7.288, 3.294, 2.092], [1.896, 4.435, 8.409], [9.777, 8.539, 2.278], [4.679, 0.331, 3.182], [7.263, 1.344, 4.52], [11.149, 5.243, 6.96], [8.083, 5.957, 3.045], [4.705, 2.407, 1.056], [9.732, 11.173, 4.152], [3.833, 9.292, 3.972], [11.032, 1.874, 2.897], [11.099, 4.892, 9.892], [2.661, 11.222, 9.616], [10.114, 4.416, 4.356], [2.921, 7.338, 1.927], [8.982, 10.223, 11.579]], "Zn": [[9.675, 11.355, 8.769], [0.144, 7.16, 0.323]]}}, "structure_relaxed_by_dft": {"cubic_cell_side_angstrom": 11.683, "positions_angstrom": {"Al": [[0.35, 6.61, 3.077], [11.65, 9.817, 9.668], [7.82, 1.554, 7.694], [2.7, 11.124, 6.39]], "Ge": [[3.137, 6.755, 7.208], [2.648, 8.643, 10.819], [2.524, 2.494, 3.032]], "O": [[5.022, 0.976, 1.671], [10.032, 2.888, 3.701], [0.819, 2.393, 2.913], [5.75, 9.652, 8.788], [3.29, 0.938, 9.735], [3.288, 7.694, 0.384], [5.143, 2.061, 8.379], [4.866, 2.485, 11.106], [3.489, 0.945, 6.613], [9.2, 1.268, 10.683], [10.485, 5.283, 8.416], [10.888, 9.974, 8.023], [9.045, 7.169, 2.738], [3.552, 8.108, 9.44], [6.671, 6.716, 3.088], [10.166, 3.523, 10.194], [11.291, 7.979, 2.095], [4.433, 7.974, 7.162], [5.227, 5.19, 4.454], [8.844, 11.409, 0.913], [11.056, 6.668, 6.305], [0.973, 4.693, 7.095], [3.186, 0.953, 3.556], [10.057, 11.026, 5.733], [3.165, 2.844, 1.439], [1.521, 6.429, 1.749], [8.62, 5.171, 4.354], [4.775, 7.991, 4.318], [3.215, 5.721, 5.833], [10.167, 10.295, 10.475], [3.19, 9.943, 5.23], [9.192, 8.888, 0.806], [10.919, 5.953, 10.984], [1.079, 11.125, 9.527], [7.742, 2.765, 8.983], [1.682, 7.725, 7.063], [3.175, 10.31, 10.865], [2.718, 3.032, 8.103], [7.638, 11.514, 8.366], [10.474, 1.798, 1.326], [9.627, 9.724, 3.361], [1.215, 7.112, 4.465], [0.945, 4.338, 9.68], [10.866, 0.378, 3.472], [7.414, 1.691, 6.059], [5.707, 3.527, 1.663], [7.612, 10.058, 10.614], [4.511, 3.368, 6.194], [5.79, 0.225, 10.181], [2.773, 8.611, 2.807], [11.643, 9.064, 5.609], [7.996, 4.739, 1.936], [9.663, 1.51, 8.187], [8.279, 0.242, 4.006], [2.983, 5.632, 8.544], [3.279, 10.382, 8.155], [7.301, 2.691, 3.579], [7.891, 2.238, 1.051], [2.915, 3.789, 4.119], [0.87, 8.55, 10.615], [4.104, 6.336, 2.42], [10.393, 4.172, 5.924], [4.595, 10.408, 3.071], [0.994, 11.283, 6.541], [11.089, 5.245, 3.47], [5.726, 0.752, 4.256]], "Si": [[9.224, 2.425, 9.526], [3.962, 4.466, 5.153], [9.116, 1.302, 0.614], [0.6, 7.615, 5.836], [4.823, 1.479, 9.862], [3.929, 2.319, 7.279], [5.175, 6.577, 3.614], [6.697, 10.778, 9.486], [11.367, 10.382, 6.475], [4.327, 9.043, 8.368], [7.254, 3.305, 2.087], [1.916, 4.394, 8.387], [9.757, 8.519, 2.29], [4.65, 0.335, 3.132], [7.205, 1.365, 4.511], [11.117, 5.187, 6.941], [8.071, 5.94, 3.038], [4.687, 2.45, 1.029], [9.691, 11.162, 4.138], [3.806, 9.252, 3.918], [10.988, 1.88, 2.869], [11.068, 4.837, 9.88], [2.652, 11.182, 9.587], [10.059, 4.386, 4.348], [2.907, 7.268, 1.899], [8.937, 10.171, 11.554]], "Zn": [[9.621, 11.329, 8.726], [0.144, 7.138, 0.335]]}}, "run_times": ["melt and quench on the learned potential PET-MAD-S 1.6 (with VASP's single points, to correct its pressure), 6 runs (98 to 103 atoms): 6,762 to 8,272 s each on 4 vCPUs (AMD EPYC).", "r²SCAN+rVV10 relaxation in VASP, 6 runs (98 to 103 atoms): 562 to 30,652 s each on 16 vCPUs (AMD EPYC).", "r²SCAN response to a field in VASP, 4 runs (101 to 103 atoms): 1,486 to 2,497 s each on 16 vCPUs (AMD EPYC, Intel Xeon).", "r²SCAN response to a field in VASP (again, by damped steps, as the Born charges had missed their sum rule), 2 runs (101 atoms): 1,564 to 4,470 s each on 16 vCPUs (AMD EPYC, Intel Xeon).", "r²SCAN+rVV10 force constants in VASP, 4 runs (101 to 103 atoms): 1,077 to 1,777 s each on 16 vCPUs (AMD EPYC, Intel Xeon).", "r²SCAN+rVV10 elastic constants in VASP, 6 runs (98 to 103 atoms): 1,974 to 3,088 s each on 16 vCPUs (AMD EPYC).", "HSE06 levels in VASP, 4 runs (101 to 103 atoms): 227 to 268 s each on 16 vCPUs (AMD EPYC).", "r²SCAN optical spectrum in VASP, 4 runs (101 to 103 atoms): 548 to 985 s each on 16 vCPUs (AMD EPYC, Intel Xeon)."]}